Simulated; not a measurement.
{"formula": "MoFe4Al3", "space_group": "P4/mmm", "property": "vacancy", "of": {"defect": "Al vacancy", "site": ["Al", "1d", 0.5, 0.5, 0.5], "ends_as": "Fe on Al's site beside a vacancy of Fe", "charge": 0}, "method": {"name": "r²SCAN supercell, relaxed in a fixed cell", "program": "dft", "known_error": "In 25 pure metals the vacancy's energy was 0.3 eV from the measured one on average and up to 1.1 eV off; no alloy or metallic compound was checked, and of magnetic compounds only two oxides, whose O vacancies were 0.3 and 0.9 eV too high."}, "notes": ["It is in an antiferromagnetic supercell of 64 atoms that repeats every 10.2 Å.", "In the compound the chemical potential of Al is at most its element's, and wherever it is lower, the vacancy costs less by as much.", "An element's sites are numbered in the order in which the structure lists them.", "The remaining notes are on the crystal's structure and ground state.", "r²SCAN puts the magnetic metals Cr, Fe and Co too low in energy beside many of their compounds, so one that has been made can seem unstable, most of all where that element is among its competing phases.", "r²SCAN can give a metal moments that are too large, or that the real one lacks, and can choose the wrong order."], "caution": "The crystal's structure or ground state is in some doubt; see the notes after the results.", "values": {"formation_energy_with_its_atom_put_in_its_element_eV": 1.62, "the_same_with_no_atom_moved_eV": 2.37, "element_as": "fcc Al (space group Fm-3m)", "change_of_net_moment_muB": 0.2}, "structure": {"cell": {"a": 4.247, "c": 5.689}, "sites": [["Mo", "1a", 0, 0, 0], ["Fe", "4i", 0, 0.5, 0.2553], ["Al", "1b", 0, 0, 0.5], ["Al", "1c", 0.5, 0.5, 0], ["Al", "1d", 0.5, 0.5, 0.5]], "relaxed_in": "r²SCAN", "starting_structure": "a calculated one from the Alexandria database"}, "ground_state": {"method": "r²SCAN", "program": "dft", "energy_above_hull_meV_per_atom": 105, "magnetic_order": "antiferromagnetic"}, "notes_on_the_results": {"notes": ["Of the sites that DFT relaxed, the cheapest is Al3.", "Relaxing moves the nearest atoms: 8 Fe by between 2.36 Å inwards and 0.03 Å outwards; 6 Al by between 0.13 Å inwards and 0.04 Å outwards. One Fe atom moves into the empty site and leaves its own, so the defect is an antisite beside a vacancy of Fe. The distances that shorten by 0.4 Å or more, to under 3.6 Å, are 1 Fe–Fe from 4.11 to 2.44 Å, 1 Fe–Fe from 3.03 to 2.47 Å, 1 Fe–Fe from 4.08 to 2.59 Å, 1 Fe–Fe from 4.25 to 2.60 Å, 1 Fe–Fe from 5.08 to 2.63 Å, 1 Al–Fe from 4.74 to 2.90 Å and 2 more, which may include new bonds.", "One Al lies 6.4 Å away, about as far as the supercell reaches, yet its bond to one Al, which is 4.2 Å from the defect, goes from 3.03 to 3.16 Å. So the distortion may be that of the defect and its copies together, and a lone one's may differ. A learned potential (PET-OMat) gave DFT its first guesses. It also pushed the atoms around this vacancy to look for other minima, and the lowest that it reached in that way led DFT to the form that counts. Such a search can miss a still lower one. Also relaxed: Al1 from a pushed guess, 0.51 eV higher (its largest move is Fe's 2.42 Å and its shortest new contact is Fe–Fe at 2.43 Å); Al3 from its first guess, 0.58 eV higher (its largest move is Fe's 0.09 Å); Al1 from the undistorted crystal, 1.47 eV higher (its largest move is Fe's 0.10 Å). That comparison is only on the relaxation's coarser k-points. A further site was relaxed only with that potential, which puts Al2 higher, though it can misrank them.", "The remaining notes are on the crystal's structure and ground state.", "In its magnetic order, a distortion strains the crystal by up to 0.9%, which is averaged out in the structure that is given."]}, "run_times": {"this_property": ["The learned potential PET-OMat, relaxations of a supercell with a vacancy (63 atoms, 3 defect positions): 86 s on 16 vCPUs (AMD EPYC).", "r²SCAN relaxation in a fixed cell, 5 runs (3×3×3 k-mesh, spin-polarised): from 68 s (63 atoms, 6 steps) to 3.2 min (63 atoms, 5 steps) on 16 vCPUs (AMD EPYC), summing to 10 min.", "r²SCAN single point, 4 runs (spin-polarised): from 30 s (16 atoms, 768 k-points) to 8.8 min (63 atoms, 192 k-points) on 16 vCPUs, summing to 13 min.", "r²SCAN single point (16 atoms, 108 k-points, spin-polarised): 48 s on 4 vCPUs (Intel Xeon).", "Together these used 6.6 vCPU-hours.", "Its runs, timed or not, include those on the perfect crystal, but not any shared ones behind its element's energy."]}}